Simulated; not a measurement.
{"formula": "Rh2TiAl", "space_group": "Fm-3m", "property": "plasma frequency and Fermi velocity", "method": {"name": "r²SCAN", "program": "The DFT code and BoltzTraP2 26.3.1", "known_error": "In our tests on 28 metals, its plasma frequencies missed the measured ones by 13% in the median and were mostly too high, most of all in the magnets Fe and FeSn, at 1.7 and 2.6 times the measured."}, "notes": ["BoltzTraP2 interpolated the bands from 120 irreducible k-points. The sums over the Fermi surface are at 300 K, without spin–orbit coupling. The plasma frequency is Drude's, unscreened. All electrons are taken to have one mean free path λ, which isn't calculated. Correlations that make electrons heavier are left out."], "caution": "The crystal's structure or ground state is in some doubt; see the notes after the results.", "structure": {"cell": {"a": 6.077}, "sites": [["Rh", "8c", 0.25, 0.25, 0.25], ["Ti", "4a", 0, 0, 0], ["Al", "4b", 0.5, 0.5, 0.5]], "relaxed_in": "r²SCAN", "starting_structure": "a calculated one from the Open Quantum Materials Database"}, "values": {"plasma_frequency_eV": 3.63, "rms_fermi_velocity_1e5_m_per_s": 3.14, "resistivity_times_mean_free_path_1e-16_ohm_m2": 12.4}, "ground_state": {"method": "r²SCAN", "program": "dft", "energy_above_hull_meV_per_atom": 18, "magnetic_order": "none"}, "notes_on_the_results": {"notes": ["On their own k-mesh, these sums have 0.72 states per eV and atom at the Fermi level.", "The remaining notes are on the crystal's structure and ground state.", "The crystal lies 18 meV per atom above another structure of this formula, one from OQMD in space group I4/mmm."]}, "run_times": {"this_property": ["r²SCAN single point with band energies, 3 runs (4 atoms, 9×9×9 k-mesh): from 6 s (bands at 56 k-points) to 16 s (bands at 320 k-points) on 4 vCPUs, summing to 28 s.", "BoltzTraP2, band interpolation and Boltzmann transport, 2 runs (4 atoms, 4 bands): 4 s (56 irreducible k-points) and 4 s (120 irreducible k-points) on 4 vCPUs (AMD EPYC).", "Together these used 2.4 vCPU-minutes."]}}